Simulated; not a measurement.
{"formula": "Ba2Pt4AgAs3", "space_group": "P-4m2", "property": "optical response and colour of a metal", "method": {"name": "r²SCAN", "program": "dft", "known_error": "In our tests on 21 metals, its reflectance near 633 nm missed the measured one by 4 percentage points in the median, but by 19 to 28 in copper, TiN and AuAl₂, and in an earlier test by 38 in VN."}, "notes": ["The spectrum is that of independent particles, without local fields or spin–orbit coupling. The free electrons' damping isn't calculated, but taken as 0.1 eV. The transitions between bands are smeared by 0.1 eV, and their lifetimes, which would smooth peaks and dips, are left out.", "A reflectance is a flat surface's at normal incidence, and the colour is that of its mirror reflection in daylight. They and ε are means over polarisations. The film is free-standing and has that mean ε, and the sunlight is AM1.5G. The sphere is far smaller than the wavelength, and a value for a range is a mean over photon energy. The dip is the lowest clear local minimum from 390 to 750 nm, and its place is only rough.", "The lowest plasmon is taken as the first energy at which ε₁ rises through zero with an ε₂ under 2, or under 5 if that zero is sharp. The strongest peak of energy loss can lie far higher. Over 8 eV ε₁ often grazes zero, so the plasmon can be many eV wide, and another zero could have counted. Its energy hasn't been tested against measurement."], "values": {"unscreened_plasma_energy_of_free_electrons_eV": 3.98, "least_unscreened_plasma_energy_over_polarisations_eV": 3.26, "polarisation_of_plasmon_and_onset": "across c", "lowest_plasmon_eV": 12.48, "interband_onset_eV": null, "reflectance_percent": {"450 nm": 40, "550 nm": 49, "633 nm": 47, "650 nm": 47}, "permittivity_at_633_nm": {"ε1": 2.9, "ε2": 15}, "dip_in_reflectance": {"wavelength_nm": 410, "reflectance_percent": 35}, "interband_ε2": {"0.5 eV": 30, "0.75 eV": 24, "1 eV": 17, "1.25 eV": 12, "1.5 eV": 12, "2 eV": 14, "3 eV": 8.9, "5 eV": 6.4}, "colour_CIELAB": {"L*": 75, "a*": -4, "b*": 9, "C*": 10}, "sunlight_absorbed_by_an_opaque_piece_percent": 50, "daylight_through_a_10_nm_film_percent": 31, "width_of_hyperbolic_range_eV": 0.0, "absorption_of_a_small_sphere_in_water_um2_per_um3": {"400 to 700 nm": 19, "700 to 1350 nm": 8.6}, "mean_interband_ε2_from_800_to_2500_nm": 18}, "structure": {"cell": {"a": 4.572, "c": 10.171}, "sites": [["Ba", "2g", 0, 0.5, 0.2526], ["Pt", "1a", 0, 0, 0], ["Pt", "1b", 0.5, 0.5, 0], ["Pt", "2g", 0, 0.5, 0.6341], ["Ag", "1c", 0.5, 0.5, 0.5], ["As", "1d", 0, 0, 0.5], ["As", "2g", 0, 0.5, 0.8795]], "relaxed_in": "r²SCAN", "starting_structure": "a calculated one from the Alexandria database"}, "ground_state": {"method": "r²SCAN", "program": "dft", "energy_above_hull_meV_per_atom": 100, "magnetic_order": "none"}, "notes_on_the_results": {"notes": ["The free electrons' plasma energy is 3.98 eV (4.3 across c and 3.3 along c). The plasmon is given for light polarised across c, where the crystal conducts best. That polarisation's ε₁ first rises through zero at 1.32 eV, but with an ε₂ of 9.9 that is too damped to count as a plasmon. The lowest zero that is sharp, or has little loss, is the plasmon at 12.48 eV.", "Up to 8 eV, the mean ε₂ of the transitions between bands has a local peak of 15 at 1.9 eV. For light polarised across c, the ε₂ of the transitions between bands is already over 1 at 0.3 eV, the lowest energy that is looked at, so no onset is given. A clear window, in which it stays under 1 just above the plasmon, is looked for only where the plasmon lies under 5 eV.", "At 633 nm, by axis, ε is 7.0 + 13i across c and −5.2 + 18i along c. Depending on the polarisation, it reflects 41% across c and 58% along c, a contrast of 17 points.", "Between 0.5 and 5 eV, a small sphere of it in water absorbs with its most prominent peak at 1.32 eV, where its cross-section for each volume is 11 μm² per μm³ and ε is 0.07 + 9.8i for the polarisation that absorbs most. By 5 eV that cross-section has risen further, to 47. The sphere's plasmon needs ε₁ near −3.5 and a small ε₂.", "From 1.67 eV to 2.74 eV, ε₁ is negative for one polarisation and positive for another, and that is the widest of several such stretches. But to count as hyperbolic it has to be larger in size than ε₂ in both, and no such range is 0.05 eV wide. Within that stretch it comes nearest at 2.12 eV, where ε is 7.4 + 15i across c and −6.3 + 12i along c."]}, "run_times": {"this_property": ["r²SCAN single point with independent-particle optics (10 atoms, 294 k-points, 147-point k-mesh for the optics, 172 bands, k·p interpolation between the k-points): 1.7 min on 4 vCPUs (AMD EPYC)."]}}